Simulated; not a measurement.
{"formula": "LuVO3", "space_group": "Pnma", "property": "refractive index and optical absorption", "method": {"name": "r²SCAN+U by independent particles, moved to HSE06's gap, without excitons, local fields, phonons or spin–orbit coupling", "program": "dft", "known_error": "We have no test on magnets, and in our tests on 54 other crystals with direct gaps over 1.2 eV, it missed the refractive index measured below the gap by 3% on average."}, "notes": ["r²SCAN puts lutetium's filled 4f level too high, so it may form the valence top here or mix into it, where a real crystal's doesn't.", "HSE06 can hold up moments and open a false gap in a compound that is really a metal, as many with one d electron or a mixed valence are.", "The onsets share the error of HSE06's gap. In our tests on seven magnetic oxides of Ti or V, HSE06's gap was 0.9 to 2.2 eV wider than the measured one.", "Coordinates of k are in the reciprocal axes of the conventional cell.", "The remaining notes are on the crystal's structure and ground state.", "In our tests on oxides, the gap in r²SCAN with a U missed measured ones by 0.5 eV on average, and was about as often too wide as too narrow.", "r²SCAN+U can choose the wrong magnetic order, or give one to a crystal that really has none."], "caution": "Some of these results are doubtful; see the notes after them.", "structure": {"cell": {"a": 5.634, "b": 7.479, "c": 5.195}, "sites": [["Lu", "4c", 0.0737, 0.25, 0.4784], ["V", "4a", 0, 0, 0], ["O", "4c", 0.4494, 0.25, 0.6252], ["O", "8d", 0.1863, 0.5617, 0.6912]], "relaxed_in": "r²SCAN+U (U = 1 eV on V)", "starting_structure": "a calculated one from the Materials Project"}, "values": {"refractive_index_at_long_wavelengths": 2.19, "electronic_permittivity": 4.79, "refractive_index_at_589_nm": 2.3, "refractive_index_at_589_nm_by_polarisation": {"along a": 2.32, "along b": 2.22, "along c": 2.37}, "birefringence_at_long_wavelengths": 0.086, "birefringence_at_589_nm": 0.152, "abbe_number": null, "onset_of_direct_absorption_at_1_per_μm_eV": 2.49, "onset_above_band_gap_eV": 0.02, "onset_of_direct_absorption_at_10_per_μm_eV": 2.99, "direct_absorption_at_589_nm_per_μm": 0, "efficiency_of_an_ideal_solar_cell_0.5_μm_thick_by_direct_absorption_percent": 12.1}, "ground_state": {"method": "r²SCAN+U", "program": "dft", "energy_above_hull_meV_per_atom": 0, "magnetic_order": "ferromagnetic"}, "notes_on_the_results": {"notes": ["Every transition is moved up by 1.43 eV, which makes the least direct gap 2.48 eV, as in HSE06. That is also its band gap, to within 0.02 eV.", "The transition across r²SCAN+U's least direct gap, at a point near k = (0.27, 0, 0), is weak: its Kane energy 2|p|²/m is 0.04 eV, as a mean over polarisations (0.00 along a, 0.00 along b and 0.11 along c). No transition at that point up to 3.0 eV higher has a mean Kane energy of 1 eV.", "Some polarisation reaches 1 per μm at 2.48 eV, and at 2.74 eV all of them do, a spread of 0.26 eV. By axis, it is first reached at 2.51 eV along a, 2.74 eV along b and 2.48 eV along c.", "Up to 9 eV, the mean ε₂, smoothed, has peaks of 2.8 at 3.2 eV, 2.1 at 5.7 eV and 4.6 at 7.9 eV.", "The mean index rises by 0.1922 from 656 to 486 nm, for an Abbe number of 6.8, which doesn't count, since the crystal absorbs at or near those wavelengths.", "Sunlight (AM1.5G) offers 6.5 mA/cm² above the band gap of 2.47 eV, of which a film 500 nm thick on a mirror, with no reflection at its front, absorbs 6.1. With only the radiative loss of a perfect absorber with that gap, a film's efficiency would be 12.1%. That is as uncertain as the absorption near the edge.", "The shift exceeds the gap that it corrects, so the strength of the absorption near the edge is uncertain. Where that absorption is strong, the index is uncertain too, even at long wavelengths. In a magnet one shift for all transitions is crude, and those within an ion's own shell, which colour many such crystals, are missing."]}, "run_times": {"this_property": ["HSE06 single point with band energies (20 atoms, 32 k-points, bands at 5 k-points, spin-polarised): 3.6 min on 16 vCPUs (AMD EPYC).", "r²SCAN+U single point with independent-particle optics, 2 runs (20 atoms, 192 k-points, spin-polarised): 59 s (1 k-point for the optics, 65 empty bands) and 17 min (92 empty bands) on 16 vCPUs.", "Together these used 5.8 vCPU-hours."]}}